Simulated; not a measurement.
{"formula": "K5GaSn2", "space_group": "P2_1/m", "property": "spin–orbit splittings at the band edges", "method": {"name": "r²SCAN with spin–orbit coupling", "program": "dft", "known_error": "In our tests on 11 semiconductors with no atom heavier than tellurium, r²SCAN's split-off energies were typically 5% under the measured ones (in Carrier and Wei, arXiv:cond-mat/0403409), while its gaps are usually too narrow, and its spin splittings have had only one test against measurement (Sakano et al., arXiv:1205.3005)."}, "notes": ["The bands, and so the gap, were made self-consistent with spin–orbit coupling, with no atom moved.", "The crystal has an inversion, which with time reversal keeps every level twofold, so no band's spins are split.", "Coordinates of k are in the reciprocal axes of the conventional cell."], "caution": "The crystal's structure or ground state is in some doubt; see the notes after the results.", "structure": {"cell": {"a": 6.403, "b": 10.92, "c": 9.879, "beta": 100.8}, "sites": [["K", "2e", 0.049, 0.25, 0.4939], ["K", "4f", 0.1919, 0.5818, 0.8945], ["K", "4f", 0.4024, 0.5781, 0.3064], ["Ga", "2e", 0.3081, 0.25, 0.1041], ["Sn", "2e", 0.1236, 0.25, 0.8533], ["Sn", "2e", 0.5111, 0.25, 0.3507]], "relaxed_in": "r²SCAN", "starting_structure": "a guess, made by putting other elements into another crystal's structure, and relaxing or resizing it with learned potentials"}, "values": {"r²SCAN_gap_without_the_coupling_eV": 0.47, "r²SCAN_gap_with_the_coupling_eV": 0.41, "valence_top_at": "near k = (0.08, 0, −0.42)", "conduction_bottom_at": "Γ", "valence_spin_splitting_meV": 0, "valence_spin_splitting_coefficient_α_eV_Å": 0, "conduction_spin_splitting_meV": 0, "conduction_spin_splitting_coefficient_α_eV_Å": 0}, "ground_state": {"method": "r²SCAN", "program": "dft", "energy_above_hull_meV_per_atom": 0, "magnetic_order": "none"}, "notes_on_the_results": {"notes": ["Without the coupling, the valence edge at the zone-boundary point k = (0, 0, 0.5) has three levels within 155 meV. With it, the second pair of levels there lies 210 meV lower than the first, and the third 236 meV lower. The closest fit to one threefold level has a split-off energy of 72 meV. That doesn't count as a value, since the fit misses one of the levels by 53 meV.", "Without the coupling, the conduction edge isn't a threefold level that lies clear of the other bands, so it gets no split-off energy.", "The remaining notes are on the crystal's structure and ground state.", "In r²SCAN, a gap as narrow as this crystal's is often half the real one, or less."]}, "run_times": {"this_property": ["r²SCAN+SOC single point with band energies (16 atoms, 24 k-points, with a search for the band edges over many further k-points): 42 s on 16 vCPUs (Intel Xeon)."]}}